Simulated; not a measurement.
{"formula": "Ba2Ag3Zn2", "space_group": "Cmcm", "property": "orbital make-up of the electronic states", "method": {"name": "r²SCAN, with Löwdin's projections of the states", "program": "our DFT code", "known_error": "In our tests on 61 crystals, our DFT code and VASP agreed within 0.05 eV on a centre and 1 point on a share nine times in ten, but another choice of orbitals often changes a share by 10 to 60% of itself, and typically moves a centre by 0.1 eV, or by 0.3 for an early metal's d and 0.7 for a metal's p."}, "notes": ["Our DFT code projects the states on free atoms' orbitals, made orthogonal by Löwdin's method, and our own script averages over energy, so counts and shares are approximate.", "A shell's centre is the mean energy of the middle 80% of its filled states, over all its element's atoms, and its marks are the means around their 10% and 90% points. Its count includes its share of the bonds, so a formally empty shell has one too.", "In our tests against measurement (in arXiv:1505.05245 and arXiv:2007.11150), r²SCAN put the d states of Zn and Cd 1.6 to 3.2 eV too high.", "Energies are from the Fermi level, and states are counted down to −12 eV, or −17 for Ba 5p and Zn 3d. A shell may have gaps between its marks, so its centre is a mean and needn't be a level. Weight in a distant band can pull a mark far out, and the centre too.", "Densities of states are of both spins, and are converged to about 5%, except beside narrow peaks and in dips. Those at the Fermi level are averaged over about 0.1 eV, so beside a steep edge they take in its tail.", "The empty d shell of Ba is projected on for the shares, and not for the counts.", "The d shell of Ba is wide enough to take in part of the neighbours' states, so its weight at the Fermi level can be too high.", "These states are calculated without spin–orbit coupling, which would split Ba 5p."], "caution": "Some of these results are doubtful; see the notes after them.", "structure": {"cell": {"a": 4.653, "b": 20.65, "c": 7.741}, "sites": [["Ba", "4c", 0, 0.0587, 0.25], ["Ba", "4c", 0, 0.8338, 0.25], ["Ag", "4c", 0, 0.2186, 0.25], ["Ag", "8f", 0, 0.4367, 0.069], ["Zn", "8f", 0, 0.3164, 0.5786]], "relaxed_in": "r²SCAN", "starting_structure": "a calculated one from the Alexandria database"}, "values": {"filled_shells": {"Ba 5p": {"electrons_per_atom": 6.0, "centre_eV": -14.09, "lower_mark_eV": -14.4, "upper_mark_eV": -13.8}, "Ag 4d": {"electrons_per_atom": 9.9, "centre_eV": -5.05, "lower_mark_eV": -5.7, "upper_mark_eV": -4.5}, "Zn 3d": {"electrons_per_atom": 10.0, "centre_eV": -7.42, "lower_mark_eV": -7.7, "upper_mark_eV": -7.2}}, "states_at_the_fermi_level_per_eV_per_atom": 0.55, "mean_states_per_eV_per_atom_in_ranges_from_the_fermi_level": {"−1.5 to 0 eV": 0.33, "−0.3 to 0 eV": 0.47, "0 to 0.3 eV": 0.54, "0 to 1.5 eV": 0.71}, "shares_at_the_fermi_level_percent": {"Ba 5d": 45, "Ag 4d": 2, "the rest": 53}, "states_at_the_fermi_level_per_eV_per_atom_of_its_element": {"Ba 5d": 0.86, "Ag 4d": 0.029, "Zn 3d": 0.005}}, "ground_state": {"method": "r²SCAN", "program": "our DFT code", "energy_above_hull_meV_per_atom": 64, "magnetic_order": "none"}, "notes_on_the_results": {"notes": ["Within 1.5 eV of the Fermi level the density of states, per eV and atom and averaged over about 0.1 eV, is highest (1.02) at +1.20 eV. Within 1.5 eV of the Fermi level it is lowest (0.23) at −1.20 eV.", "The rest of the states lies in shells that aren't named, such as most elements' outer s, or in no orbital, as between the atoms. At the Fermi level it is so large that the named shells are a poor description. Most metals' empty p shells aren't projected on, so their neighbours' counts and shares take in part of that weight."]}, "run_times": {"this_property": ["Our DFT code, r²SCAN single point with density of states, 2 runs (14 atoms, 320 k-points, 2,025-point k-mesh for the density of states): 61 s to 2.0 min each on 16 vCPUs.", "Of these, the runs added for the analysis of the shells (methods run: r²SCAN) used 32 vCPU-minutes.", "Of these, the runs added for the analysis of the Fermi level (methods run: r²SCAN) used 16 vCPU-minutes.", "A calculation may also rest on runs that weren't added for it."]}}